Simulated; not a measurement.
{"formula": "Mg2MoPd9", "space_group": "P4/mmm", "property": "Bader charges", "method": {"name": "r²SCAN, with Bader's analysis of the density", "program": "our DFT code", "known_error": "In our tests on over 100 crystals, our DFT code's and VASP's mean charges of an element differed by 0.01 e in the median, and by about 0.3 e at most, in perchlorates, where our DFT code's match a calculation with all the electrons."}, "notes": ["Sites are numbered by element in the order of the structure's list, and are given only where an element's atoms differ by 0.05 e or more.", "A Bader charge is not an oxidation state: in a salt it's usually smaller, and in an alloy it also counts how the atoms share the space.", "Our own script averages the atoms' charges, and gives any maximum of the density on a bond between two like atoms of a non-metal or metalloid to those atoms.", "Electrons between the atoms, as in an electride, count as an atom's unless the density has a maximum there."], "values": {"mean_charges_e": {"Mg": 1.61, "Mo": 1.09, "Pd": -0.48}, "charges_of_unlike_sites_e": {"Pd1": -0.3, "Pd2": -0.57, "Pd3": -0.6, "Pd4": -0.42}, "mean_basin_volumes_Å3": {"Mg": 5.4, "Mo": 13.2, "Pd": 17.4}}, "structure": {"cell": {"a": 3.906, "c": 11.859}, "sites": [["Mg", "2g", 0, 0, 0.3364], ["Mo", "1a", 0, 0, 0], ["Pd", "1c", 0.5, 0.5, 0], ["Pd", "2e", 0, 0.5, 0.5], ["Pd", "2h", 0.5, 0.5, 0.329], ["Pd", "4i", 0, 0.5, 0.1592]], "relaxed_in": "r²SCAN", "starting_structure": "a calculated one from the Alexandria database"}, "ground_state": {"method": "r²SCAN", "program": "our DFT code", "energy_above_hull_meV_per_atom": 12, "magnetic_order": "none"}, "run_times": {"this_property": ["Our DFT code, r²SCAN single point with Bader charges (12 atoms, 486 k-points): 49 s on 4 vCPUs (Intel Xeon)."]}}